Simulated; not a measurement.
{"formula": "BaCuScTe2Se", "space_group": "Cmcm", "property": "point defect", "of": {"defect": "N on Te's site"}, "method": {"name": "r²SCAN+rVV10 supercell at one k-point, searched from several starting structures in PBEsol, corrected for its size, and set against HSE06's band edges", "program": "VASP 6.6.1, with our DFT code for the band edges and the permittivity, and pydefect 0.10.1 for the correction", "known_error": "Twenty-four acceptors' levels were 0.26 eV from measured ones on average, and mostly too deep; formation energies were 0.5 eV off for Schottky and Frenkel pairs, nearly all in halides, and a like calculation of neutral oxygen vacancies was 0.8 eV off."}, "notes": ["Charges from +1 to −1 were calculated, in a supercell of 48 atoms whose images lie 9.6 Å apart. There, at one mean-value k-point, away from Γ, VASP relaxed eight defect structures with PBEsol, and then, with r²SCAN+rVV10, the best at each charge that the defect held. A relaxation stops, often at its first step in the second functional, once it is predicted to gain under 4 meV more in the first or 8 meV in the second, and that gain is counted. One that runs out of steps may have up to 50 meV left. The size correction (after Kumagai and Oba) uses a static permittivity of 15 to 25 by axis.", "N₂ is taken as no richer than at 1000 K and 1 bar, and all else is at 0 K.", "Only the nearest neighbours are listed, so longer bonds may be left out.", "The remaining notes are on the crystal's structure and ground state.", "r²SCAN+rVV10 puts Cu's and Ag's filled d levels too high, so such a compound's gap is typically 0.6 to 1.1 eV too narrow, and can close.", "With spin–orbit coupling a gap in r²SCAN+rVV10 is usually too narrow, so it needn't be nearer the real one than the gap without."], "values": {"host_band_gap_eV": 1.01, "stable_charges": [0, -1], "transition_levels": [{"charges": "0/-1", "above_valence_band_eV": 0.01, "below_conduction_band_eV": 1.0, "kind": "shallow acceptor"}], "formation_energy_with_fermi_level_at_valence_band_top_eV": {"0": 2.72, "-1": 2.74}, "formation_energy_with_fermi_level_in_mid_gap_eV": 2.23, "growth_for_these_energies": {"favours_the_defect": "most", "chemical_potentials_from_elements_at_0_K_eV": {"N": -1.03, "Te": -0.24}, "in_equilibrium_with": ["elemental Cu", "N₂ gas at 1000 K and 1 bar", "solid BaCuScSe₃ from OQMD", "solid BaCuScTe₃ from OQMD", "solid BaTe from the Materials Project", "solid BaSc₂Se₄ (structure by analogy)"]}}, "structure": {"cell": {"a": 4.225, "b": 14.522, "c": 10.556}, "sites": [["Ba", "4c", 0, 0.2656, 0.25], ["Cu", "4c", 0, 0.5277, 0.25], ["Sc", "4a", 0, 0, 0], ["Te", "8f", 0, 0.3652, 0.5535], ["Se", "4c", 0, 0.9393, 0.25]], "relaxed_in": "r²SCAN+rVV10", "starting_structure": "a calculated one from the Open Quantum Materials Database"}, "ground_state": {"method": "r²SCAN+rVV10", "program": "our DFT code", "energy_above_hull_meV_per_atom": 4, "magnetic_order": "none"}, "notes_on_the_results": {"notes": ["Aligned by the mean electrostatic potential, HSE06's valence-band top lies 0.36 eV below r²SCAN+rVV10's, and its conduction-band bottom 0.14 eV above r²SCAN+rVV10's, whose gap is 0.51 eV with the supercell's settings. These values leave out spin–orbit coupling, which narrows the ground state's gap by 0.14 eV. Unless it is said below, a deep level stays put while those edges move, so its depth changes by that edge's shift.", "The level (0/−1) is shallow: no deeper state of its hole was found by a search that began in PBEsol, and a hydrogen-like model with a calculated band mass of 0.4 free-electron masses binds it by roughly 0.015 eV.", "At a charge of −1, it has 1 Cu at 1.98 Å, 2 Sc at 1.98 Å and 1 Ba at 3.69 Å, where Te had 1 Cu at 2.59 Å, 2 Sc at 2.93 Å and 3 Ba at 3.52 Å (of which 2 Ba are now 3.92 Å away), and lies 0.7 Å off the site.", "These energies put the crystal 4 meV per atom above its competing phases of other formulas, which is within the functional's error, so it is taken as level with them, which narrows the chemical potentials' range or fixes them."]}, "run_times": {"this_property": ["Our DFT code, r²SCAN single point, 2 runs (12 atoms): 16 s (48 k-points) and 30 s (144 k-points) on 4 vCPUs (AMD EPYC).", "Our DFT code, r²SCAN single point with band energies (12 atoms, 96 k-points, bands at 99 k-points): 16 s on 16 vCPUs (AMD EPYC).", "Our DFT code, r²SCAN single point with band energies (12 atoms, 96 k-points, bands at 8 k-points): 22 s on 4 vCPUs (AMD EPYC).", "Our DFT code, HSE06 single point with band energies (12 atoms, 81 k-points, bands at 1 k-point): 3.4 min on 16 vCPUs (AMD EPYC).", "Our DFT code, HSE06 single point (12 atoms, 81 k-points): 3.7 min on 16 vCPUs (AMD EPYC).", "Our DFT code, r²SCAN single point with band energies (12 atoms, 81 k-points, bands at 4 k-points): 14 s on 4 vCPUs (Intel Xeon).", "Our DFT code, r²SCAN DFPT Γ-point phonons, permittivity and Born charges with their ground state (12 atoms, 96 k-points, 324-point k-mesh for the density and further k-points of its own for the field's response): 3.1 min on 16 vCPUs (AMD EPYC).", "pydefect, finite-size charge corrections, 7 runs: 2 to 3 s each on 4 vCPUs (AMD EPYC), summing to 17 s.", "Its runs, timed or not, include those on the perfect crystal, and any on an element, but not those behind its hull of competing phases."]}}